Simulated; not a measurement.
{"formula": "NaTl2", "space_group": "I4/mmm", "property": "relaxed structure and formation energy", "method": {"name": "r²SCAN", "program": "our DFT code", "known_error": "On alloys and other crystals with few anions or none in our tests, it missed measured formation enthalpies by 0.05 eV per atom and volumes by 1.5% on average. Its competing phases and elements may have used any of our builds. Put on one zero, their energies agreed within 0.13 meV per atom in nine of ten, but about one magnetic run in fifty ended in another state."}, "notes": ["A learned potential took the relaxation's first steps, and DFT finished it. No distortion of lower symmetry was looked for, except any that an order of spins or orbitals brings, so the crystal may be unstable against one.", "The values with spin–orbit coupling rest on a further run, with no atom moved. All the others leave it out. In our tests on six compounds, our DFT code and VASP differed by 0.01 eV per atom on average in the coupling's effect on the formation energy.", "The hull is built from a list of measured and predicted phases of these elements, in the same method. Most of those were relaxed by a learned potential and then loosely by DFT, which in a few left the potential's cell as it was.", "Without spin–orbit coupling, which lowers free atoms of Tl, Pb, Bi and Po, the cohesive energy is too high.", "The states at the Fermi level are averaged over about 0.1 eV.", "The formation energy is relative to bcc Na and hcp Tl."], "values": {"formation_energy_eV_per_atom": -0.134, "energy_above_hull_meV_per_atom": 0, "cohesive_energy_eV_per_atom": 1.88, "band_gap_eV": 0.0, "states_at_fermi_level_per_eV_per_atom": 0.34, "unenhanced_sommerfeld_coefficient_mJ_per_K2_per_mol_of_atoms": 0.8, "density_g_per_cm3": 8.55, "volume_Å3_per_atom": 27.97, "magnetic_order": "none", "formation_energy_with_spin_orbit_eV_per_atom": -0.168, "band_gap_with_spin_orbit_eV": 0.0, "states_at_fermi_level_with_spin_orbit_per_eV_per_atom": 0.35, "dimensions_of_bonding": 3, "is_polar": false, "nearest_neighbours_Å": {"Tl–Tl": 3.32, "Na–Tl": 3.34}, "neighbours": {"Na": "8 Tl at 3.34 Å and 4 Na at 3.61 Å [cuboctahedron]", "Tl": "8 Tl (4 at 3.32 and 4 at 3.61 Å) and 4 Na at 3.34 Å [cuboctahedron]"}, "lowest_mixture_of_other_formulas": [{"formula": "NaTl3", "space_group": "P6_3/mmc", "share_of_atoms": 0.533, "formation_energy_eV_per_atom": -0.1, "structure_is_from": "the Materials Project"}, {"formula": "Na3Tl4", "space_group": "R-3m", "share_of_atoms": 0.467, "formation_energy_eV_per_atom": -0.151, "structure_is_from": "the Materials Project"}], "energy_above_that_mixture_meV_per_atom": -11}, "structure": {"cell": {"a": 3.61, "c": 12.874}, "sites": [["Na", "2a", 0, 0, 0], ["Tl", "4e", 0, 0, 0.3325]], "relaxed_in": "r²SCAN", "before_relaxation": {"source": "a calculated one from the Open Quantum Materials Database", "space_group": "I4/mmm", "cell": {"a": 3.79, "c": 12}, "sites": [["Na", "2a", 0, 0, 0], ["Tl", "4e", 0, 0, 0.3334]]}}, "notes_on_the_results": {"notes": ["Another structure of this formula, one from the Materials Project in space group Fd-3m, lies 133 meV per atom above the crystal.", "No moments survive from a start with parallel spins."]}, "run_times": {"relaxation_and_ground_state": ["The learned potential PET-MAD, first guess at the structure, which DFT may not use (3 atoms): 10 s on 4 vCPUs (AMD EPYC).", "Our DFT code, r²SCAN single point, 3 runs (3 atoms): from 3 s (400 k-points, light settings) to 6 s (100 k-points, spin-polarised) on 4 vCPUs (Intel Xeon), summing to 14 s.", "Our DFT code, r²SCAN relaxation (3 atoms, 512 k-points, 7 steps): 11 s on 4 vCPUs (Intel Xeon).", "Our DFT code, r²SCAN relaxation (3 atoms, 2,700 k-points, 8 steps): 14 s on 16 vCPUs (Intel Xeon).", "Our DFT code, r²SCAN single point with band energies (3 atoms, 512 k-points, bands at 255 k-points): 13 s on 4 vCPUs (Intel Xeon).", "Our DFT code, r²SCAN single point with density of states (3 atoms, 1,728 k-points): 13 s on 4 vCPUs (Intel Xeon).", "Our DFT code, r²SCAN+SOC single point with density of states (3 atoms, 1,728 k-points): 12 s on 16 vCPUs (Intel Xeon).", "Together these used 11 vCPU-minutes."]}}